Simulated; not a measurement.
{"formula": "La2Zn17", "space_group": "R-3m", "property": "electric field gradients and quadrupole couplings", "method": {"name": "r²SCAN", "program": "dft", "known_error": "In our tests on 74 crystals, 83 quadrupole couplings of various elements lay typically 10% from the measured ones, and within 25% four times in five, though small ones can be far off."}, "notes": ["The gradients are for atoms at rest. Vzz is the tensor's principal value of largest size. A coupling is the size of eQVzz/h, for the isotope's tabulated quadrupole moment Q (Stone, IAEA, INDC(NDS)-0833, 2021). A site's number counts its element's sites in the structure's order."], "caution": "Some of these results are doubtful; see the notes after them.", "values": {"sites": {"La": {"Vzz_1e21_V_per_m2": -1.94, "asymmetry": 0.0, "Vzz_axis": "along c (towards a neighbouring Zn)", "isotope": "139La", "quadrupole_coupling_size_MHz": 9.68, "highest_NQR_line_MHz": 2.07}, "Zn1": {"Vzz_1e21_V_per_m2": -2.84, "asymmetry": 0.0, "isotope": "67Zn", "quadrupole_coupling_size_MHz": 8.37, "highest_NQR_line_MHz": 2.51}, "Zn2": {"Vzz_1e21_V_per_m2": -1.68, "asymmetry": 0.52, "isotope": "67Zn", "quadrupole_coupling_size_MHz": 4.96, "highest_NQR_line_MHz": 1.42}, "Zn3": {"Vzz_1e21_V_per_m2": -3.6, "asymmetry": 0.54, "isotope": "67Zn", "quadrupole_coupling_size_MHz": 10.6, "highest_NQR_line_MHz": 3.04}, "Zn4": {"Vzz_1e21_V_per_m2": 1.17, "asymmetry": 0.18, "isotope": "67Zn", "quadrupole_coupling_size_MHz": 3.47, "highest_NQR_line_MHz": 1.03}}}, "structure": {"cell": {"a": 9.018, "c": 13.173}, "sites": [["La", "6c", 0, 0, 0.3369], ["Zn", "6c", 0, 0, 0.0978], ["Zn", "9d", 0.5, 0, 0.5], ["Zn", "18f", 0.2886, 0, 0], ["Zn", "18h", 0.1642, 0.8358, 0.4886]], "relaxed_in": "r²SCAN", "starting_structure": "a measured one from the Crystallography Open Database"}, "ground_state": {"method": "r²SCAN", "program": "dft", "energy_above_hull_meV_per_atom": 0, "magnetic_order": "none"}, "notes_on_the_results": {"notes": ["At La, a coarser mesh of k-points changes the gradient by 8%.", "At Zn1, Zn2, Zn3 and Zn4, a coarser mesh of k-points may change the gradient by up to a quarter, or by 0.04 × 10²¹ V/m² where it is small."]}, "run_times": {"this_property": ["r²SCAN single point with electric field gradients, 2 runs (19 atoms): 14 s (400 k-points) and 20 s (720 k-points) on 16 vCPUs (AMD EPYC)."]}}